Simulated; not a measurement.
{"formula": "Li3PaI2Cl6", "space_group": "C2/m", "property": "relaxed structure and formation energy", "method": {"name": "r²SCAN+rVV10", "program": "dft", "known_error": "On compounds of Pa to Cm in our tests, with or without rVV10, it missed over 50 measured formation enthalpies by 0.07 to 0.08 eV per atom and 147 volumes by 2.2% on average. Its competing phases and elements may have used any of our builds. Put on one zero, their energies agreed within 0.13 meV per atom in nine of ten, but about one magnetic run in fifty ended in another state."}, "notes": ["The values with spin–orbit coupling rest on a further run, with no atom moved. All the others leave it out. With Pa to Cm we haven't tested the coupling's effect on the formation energy against measurement, and it can differ much between functionals and between programs.", "The hull is built from a list of measured and predicted phases of these elements, in the same method. Most of those were relaxed by a learned potential and then loosely by DFT, which in a few left the potential's cell as it was.", "In our tests the cohesive energies of Th to Cm missed by up to 1 eV per atom.", "A label such as Li1 counts that element's sites, in the structure's order.", "The formation energy is relative to bcc Li, tetragonal Pa, solid I₂ and Cl₂ molecules.", "Our list of phases has no other structure of this formula, so none was compared.", "Few compounds of Pa have been made, so a missing competing phase is likelier than usual.", "Protactinium has no stable isotope, so this crystal is radioactive.", "Where empty 5f levels set the gap, that in r²SCAN+rVV10 can be far narrower than a hybrid functional's, and we haven't tested it against measurement.", "With spin–orbit coupling a gap in r²SCAN+rVV10 is usually too narrow, so it needn't be nearer the real one than the gap without."], "structure": {"cell": {"a": 13.87, "b": 7.801, "c": 5.998, "beta": 90.53}, "sites": [["Li", "2a", 0, 0, 0], ["Li", "4f", 0.25, 0.25, 0.5], ["Pa", "2d", 0, 0.5, 0.5], ["I", "4i", 0.1723, 0, 0.229], ["Cl", "4i", 0.345, 0, 0.7298], ["Cl", "8j", 0.0764, 0.2679, 0.7459]], "relaxed_in": "r²SCAN+rVV10", "before_relaxation": {"source": "a calculated one from the Alexandria database", "space_group": "C2/m", "cell": {"a": 14.355, "b": 7.992, "c": 6.359, "beta": 95.04}, "sites": [["Li", "2a", 0, 0, 0], ["Li", "4f", 0.25, 0.25, 0.5], ["Pa", "2d", 0, 0.5, 0.5], ["I", "4i", 0.1686, 0, 0.2391], ["Cl", "4i", 0.3522, 0, 0.7059], ["Cl", "8j", 0.0769, 0.2728, 0.7397]]}}, "values": {"formation_energy_eV_per_atom": -1.856, "energy_above_hull_meV_per_atom": 66, "cohesive_energy_eV_per_atom": 3.73, "band_gap_eV": 1.07, "gap_is_direct": true, "least_direct_gap_eV": 1.07, "density_g_per_cm3": 3.68, "volume_Å3_per_atom": 27.04, "magnetic_order": "none", "formation_energy_with_spin_orbit_eV_per_atom": -1.858, "band_gap_with_spin_orbit_eV": 0.76, "least_direct_gap_with_spin_orbit_eV": 0.76, "dimensions_of_bonding": 3, "is_polar": false, "nearest_neighbours_Å": {"Pa–Cl": 2.56, "Li–Cl": 2.72, "Li–I": 2.74}, "neighbours": {"Li1": "2 I at 2.74 Å and 4 Cl at 2.80 Å [LiI₂Cl₄ octahedron, angles 83 to 97°]", "Li2": "4 Cl (2 at 2.72 and 2 at 2.84 Å) and 2 I at 2.75 Å [LiCl₄I₂ octahedron, uneven bonds, angles 80 to 100°]", "Pa": "6 Cl at 2.56 Å [PaCl₆ octahedron]", "I": "3 Li (1 at 2.74 and 2 at 2.75 Å)", "Cl1": "1 Pa at 2.56 Å and 2 Li at 2.72 Å", "Cl2": "1 Pa at 2.56 Å and 2 Li at 2.80 and 2.84 Å"}, "shortest_distances_of_other_pairs_Å": {"Li–Li": 3.9, "Li–Pa": 3.98}, "lowest_mixture_of_other_formulas": [{"formula": "LiCl", "space_group": "Fm-3m", "share_of_atoms": 0.4, "formation_energy_eV_per_atom": -2.126, "structure_is_from": "the Materials Project"}, {"formula": "LiPaCl6", "space_group": "C2/m", "share_of_atoms": 0.4, "formation_energy_eV_per_atom": -2.163, "structure_is_from": "Alexandria"}, {"formula": "PaI5", "space_group": "P-1", "share_of_atoms": 0.2, "formation_energy_eV_per_atom": -1.032, "structure_is_by_analogy": true}], "energy_above_that_mixture_meV_per_atom": 66}, "notes_on_the_results": {"notes": ["DFT reaches this structure both by itself and after a learned potential has taken the relaxation's first steps. No distortion of lower symmetry was looked for, except any that an order of spins or orbitals brings, so the crystal may be unstable against one.", "Through its 2 I and 4 Cl, Li1 shares corners with 8 Li (Li–I/Cl–Li 125 to 129°) and 4 Pa. Through its 2 I and 4 Cl, Li2 shares edges with 2 Li and 2 Pa, and corners with 4 Li (Li–I/Cl–Li 125 to 129°). Through its 6 Cl, Pa shares edges with 4 Li, and corners with 4 Li.", "No moments survive from a start with parallel spins.", "The band gap is direct, at the zone-boundary point k = (0, 0, 0.5). Here k is in the reciprocal axes of the conventional cell."]}, "run_times": {"relaxation_and_ground_state": ["The learned potential PET-MAD, first guess at the structure, which DFT may not use (12 atoms): 16 s on 4 vCPUs (AMD EPYC).", "r²SCAN+rVV10 single point, 3 runs (12 atoms): from 11 s (24 k-points) to 28 s (30 k-points, spin-polarised) on 4 vCPUs (Intel Xeon), summing to 63 s.", "r²SCAN+rVV10 single point (12 atoms, 120 k-points): 8 s on 16 vCPUs (Intel Xeon).", "r²SCAN+rVV10 relaxation, 3 runs (12 atoms): from 7 s (24 k-points, 5 steps) to 23 s (60 k-points, 6 steps) on 16 vCPUs, summing to 38 s.", "r²SCAN+rVV10 single point with band energies (12 atoms, 30 k-points, bands at 67 k-points): 11 s on 16 vCPUs (Intel Xeon).", "r²SCAN+rVV10 single point with band energies (12 atoms, 30 k-points, bands at 25 k-points): 18 s on 4 vCPUs (Intel Xeon).", "r²SCAN+rVV10+SOC single point with band energies, 2 runs (12 atoms, 24 k-points): 10 s (with a search for the band edges over many further k-points) and 27 s (bands at 9 k-points) on 16 vCPUs.", "Together these used 32 vCPU-minutes."]}}